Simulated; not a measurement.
{"formula": "RaSr5O6", "space_group": "C2/m", "property": "relaxed structure and formation energy", "method": {"name": "r²SCAN", "program": "dft", "known_error": "On oxides and halides in our tests, it missed measured formation enthalpies by 0.07 eV per atom and volumes by 1% on average."}, "notes": ["A learned potential took the relaxation's first steps, and DFT finished it. No distortion of lower symmetry was looked for, except any that an order of spins or orbitals brings, so the crystal may be unstable against one.", "The values with spin–orbit coupling rest on a further run, with no atom moved. All the others leave it out.", "The hull is built from a list of measured and predicted phases of these elements, in the same method. Most of those were relaxed by a learned potential and then loosely by DFT, which in a few left the potential's cell as it was.", "A label such as Sr1 counts that element's sites, in the structure's order.", "The formation energy is relative to bcc Ra, fcc Sr (ferromagnetic in r²SCAN, unlike the real metal; the moments lower that metal by about 8 meV per Sr atom) and O₂ molecules.", "Our list of phases has no other structure of this formula, so none was compared.", "Nearly all the compounds of Ra from which the hull is built are copies of like elements' compounds, so a missing competing phase is likelier than usual.", "Radium has no stable isotope, so this crystal is radioactive.", "The gap in r²SCAN is typically 20 to 30% too narrow, by our tests."], "structure": {"cell": {"a": 6.45, "b": 11.176, "c": 6.434, "beta": 109.52}, "sites": [["Ra", "2a", 0, 0, 0], ["Sr", "2d", 0, 0.5, 0.5], ["Sr", "4g", 0, 0.3336, 0], ["Sr", "4h", 0, 0.1691, 0.5], ["O", "4i", 0.2642, 0, 0.741], ["O", "8j", 0.2391, 0.3246, 0.7442]], "relaxed_in": "r²SCAN", "before_relaxation": {"source": "a guess, made by putting other elements into another crystal's structure, with its cell estimated from like compounds, by learned potentials and a fit to DFT's volumes", "space_group": "C2/m", "cell": {"a": 6.451, "b": 11.18, "c": 6.438, "beta": 109.45}, "sites": [["Ra", "2a", 0, 0, 0], ["Sr", "2d", 0, 0.5, 0.5], ["Sr", "4g", 0, 0.3336, 0], ["Sr", "4h", 0, 0.1698, 0.5], ["O", "4i", 0.263, 0, 0.7404], ["O", "8j", 0.2397, 0.325, 0.7449]]}}, "values": {"formation_energy_eV_per_atom": -2.867, "energy_above_hull_meV_per_atom": 33, "cohesive_energy_eV_per_atom": 5.16, "band_gap_eV": 3.32, "gap_is_direct": false, "least_direct_gap_eV": 3.35, "density_g_per_cm3": 5.78, "volume_Å3_per_atom": 18.21, "magnetic_order": "none", "formation_energy_with_spin_orbit_eV_per_atom": -2.869, "band_gap_with_spin_orbit_eV": 3.24, "least_direct_gap_with_spin_orbit_eV": 3.26, "dimensions_of_bonding": 3, "is_polar": false, "nearest_neighbours_Å": {"Sr–O": 2.5, "Ra–O": 2.74}, "neighbours": {"Ra": "6 O (4 at 2.74 and 2 at 2.75 Å) [RaO₆ octahedron]", "Sr1": "6 O (2 at 2.51 and 4 at 2.66 Å) [SrO₆ octahedron, angles 85 to 95°]", "Sr2": "6 O (4 at 2.61 and 2 at 2.62 Å) [SrO₆ octahedron, angles 88 to 95°]", "Sr3": "6 O (2 at 2.50, 2 at 2.66 and 2 at 2.67 Å) [SrO₆ octahedron, angles 87 to 95°]", "O1": "5 Sr (1 at 2.51, 2 at 2.62 and 2 at 2.67 Å) and 1 Ra at 2.75 Å", "O2": "5 Sr (1 at 2.50, 2 at 2.61 and 2 at 2.66 Å) and 1 Ra at 2.74 Å"}, "shortest_distances_of_other_pairs_Å": {"Sr–Sr": 3.7, "Ra–Sr": 3.72}, "lowest_mixture_of_other_formulas": [{"formula": "SrO", "space_group": "Fm-3m", "share_of_atoms": 0.833, "formation_energy_eV_per_atom": -2.976, "structure_is_from": "the Materials Project"}, {"formula": "RaO", "space_group": "Fm-3m", "share_of_atoms": 0.167, "formation_energy_eV_per_atom": -2.527, "structure_is_by_analogy": true}], "energy_above_that_mixture_meV_per_atom": 33}, "notes_on_the_results": {"notes": ["Through its 6 O, Ra shares edges with 12 Sr, and corners with 6 Sr. Through their 6 O, Sr1 and Sr3 each share edges with 2 Ra and 10 Sr, and corners with 2 Ra and 4 Sr (Sr–O–Sr 175°). Through its 6 O, Sr2 shares edges with 3 Ra and 9 Sr, and corners with 6 Sr (Sr–O–Sr 175°).", "The relaxed crystal is itself among the listed phases, one built by analogy with a form of BaSr₅O₆.", "No moments survive from a start with parallel spins.", "The band gap is indirect, from the zone-boundary point k = (0.5, 0.5, −0.5) to the zone-boundary point k = (0, 1, 0). The least direct gap lies at the zone-boundary point k = (0.5, 0.5, −0.5). Here k is in the reciprocal axes of the conventional cell."]}, "run_times": {"relaxation_and_ground_state": ["The learned potential PET-MAD, first guess at the structure, which DFT may not use (12 atoms): 15 s on 4 vCPUs (AMD EPYC).", "r²SCAN single point, 3 runs (12 atoms): from 8 s (3×3×3 k-mesh) to 39 s (36 k-points, spin-polarised) on 4 vCPUs (Intel Xeon), summing to 77 s.", "r²SCAN relaxation (12 atoms, 36 k-points, 6 steps): 64 s on 4 vCPUs (Intel Xeon).", "r²SCAN single point with band energies (12 atoms, 36 k-points, bands at 119 k-points): 13 s on 16 vCPUs (Intel Xeon).", "r²SCAN single point with band energies, 3 runs (12 atoms, 36 k-points): from 14 s (bands at 17 k-points) to 21 s (bands at 41 k-points) on 4 vCPUs (Intel Xeon), summing to 55 s.", "r²SCAN+SOC single point with band energies (12 atoms, 3×3×3 k-mesh, bands at 11 k-points): 35 s on 16 vCPUs (Intel Xeon).", "Together these used 27 vCPU-minutes."]}}